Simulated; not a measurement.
{"formula": "CuAu2Al2", "space_group": "Pmmn", "property": "Mössbauer parameters", "of": {"nucleus": "197Au"}, "method": {"name": "r²SCAN", "program": "dft", "known_error": "Those of linear gold(I) were 11 to 38% too small, and those of square-planar gold(III) up to 1.9 mm/s off, most of all where the measured one is near zero."}, "notes": ["Spin–orbit coupling is left out, which can move the gradients at and beside Au. In our tests it moved some heavy elements' by next to nothing, and Bi's in Bi₂Se₃ by over half.", "The line was fitted to shifts from −1.47 to +2.45 mm/s, so one outside that range may be further off."], "caution": "Some of these results are doubtful; see the notes after them.", "values": {"sites": {"Au1": {"isomer_shift_mm_per_s": null, "quadrupole_splitting_mm_per_s": 0.62, "Vzz_1e21_V_per_m2": 5.67, "asymmetry": 0.49, "Vzz_axis": "along c"}, "Au2": {"isomer_shift_mm_per_s": null, "quadrupole_splitting_mm_per_s": 0.19}}}, "structure": {"origin_choice": 2, "cell": {"a": 4.279, "b": 4.301, "c": 9.089}, "sites": [["Cu", "2a", 0.25, 0.25, 0.1811], ["Au", "2b", 0.25, 0.75, 0.3449], ["Au", "2b", 0.25, 0.75, 0.9949], ["Al", "2a", 0.25, 0.25, 0.493], ["Al", "2a", 0.25, 0.25, 0.8227]], "relaxed_in": "r²SCAN", "starting_structure": "a calculated one from the Alexandria database"}, "ground_state": {"method": "r²SCAN", "program": "dft", "energy_above_hull_meV_per_atom": 48, "magnetic_order": "none"}, "notes_on_the_results": {"notes": ["The parameters are for atoms at rest. Velocities are for the γ ray of 77.3 keV. The splitting has the sign of eQVzz, for the ground level's tabulated quadrupole moment Q of +547 mb (Stone, IAEA, INDC(NDS)-0833, 2021). A site's number counts its element's sites in the structure's order.", "At Au1 the isomer shift comes out as +5.38 mm/s.", "At Au1, a coarser mesh of k-points changes the quadrupole splitting by 0.10 mm/s.", "At Au2 the isomer shift comes out as +2.81 mm/s.", "At Au2, a coarser mesh of k-points changes the quadrupole splitting by 0.05 mm/s.", "So its gradient, in 10²¹ V/m², isn't given as a value: Vzz = +1.64 along a and η = 0.66.", "By Löwdin's projections in the DFT code, Au1's d orbitals hold 9.55 electrons, and dxy + dx²−y² − (dxz + dyz)/2 − dz² is −0.01, with z along the axis of Vzz; Au2's d orbitals hold 9.66 electrons, and dxy + dx²−y² − (dxz + dyz)/2 − dz² is −0.01, with z along the axis of Vzz. These counts move charge from anions to cations, so they compare only between sites with like neighbours, and to about 0.03 electron. A positive imbalance makes Vzz more positive, but uneven p orbitals, which aren't counted, often outweigh it.", "The isomer shift is against a source in Pt, from the density at the nucleus by a straight line that is fitted to the measured shifts of 12 sites. It misses those by nearly a fifth of their range, so the shift isn't given as a value."]}, "run_times": {"this_property": ["r²SCAN single point with electric field gradients (10 atoms, 2,352 k-points): 2.3 min on 4 vCPUs (Intel Xeon).", "r²SCAN single point with electric field gradients on a coarser k-mesh as a check (10 atoms, 1,100 k-points): 80 s on 4 vCPUs (Intel Xeon).", "r²SCAN single point (10 atoms, 512 k-points): 33 s on 4 vCPUs (AMD EPYC).", "Together these used 17 vCPU-minutes."]}}